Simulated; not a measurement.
{"formula": "MoO3", "space_group": "Pnma", "property": "the optical frequencies, with the atoms that move in each", "method": {"name": "lattice dynamics at Γ, starting from the crystal as relaxed in PBEsol", "program": "our DFT code", "run_in": "PBEsol", "as_run": ["Our DFT code calculated the vibrations at Γ by perturbation theory in PBEsol, for the relaxed crystal."], "in_general": "The harmonic frequencies at the zone centre of the primitive cell are calculated in the ground state's own method and magnetic order, for a metal or an insulator. They leave out the longitudinal shift, anharmonicity and the rest of the zone, so they can't show that a crystal is stable. Against 15 or more crystals' measurements, r²SCAN's and HSE06's highest frequency was typically 2 or 3% off, more if soft. Our DFT code gives the force constants, or VASP the forces on displaced atoms, from which our own scripts take them. The scripts impose the crystal's symmetry and the acoustic sum rule, and find the modes."}, "notes": ["Our DFT code calculated the vibrations at Γ by perturbation theory in PBEsol, for the relaxed crystal."], "caution": "Some of these results are doubtful; see the notes after them.", "structure": {"cell": {"a": 15.549, "b": 3.676, "c": 3.868}, "sites": [["Mo", "4c", 0.094, 0.25, 0.068], ["O", "4c", 0.0794, 0.25, 0.5192], ["O", "4c", 0.2011, 0.25, 0.0302], ["O", "4c", 0.4405, 0.25, 0.4979]], "relaxed_in": "PBEsol", "starting_structure": "a measured one from the Crystallography Open Database"}, "values": {"lowest_optical_vibration_at_Γ_in_cm⁻¹": 14, "highest_vibration_at_Γ_without_the_longitudinal_shift_in_cm⁻¹": 1037}, "notes_on_the_results": {"notes": ["Optical vibrations at Γ in cm⁻¹, each with the element that has the largest share of its kinetic energy: 14 (67% Mo), 26 (68% Mo), 28 (68% Mo), 72 (71% Mo), 78 (74% Mo), 100 (73% Mo), 106 (78% Mo), 130 (70% Mo), 130 (70% Mo), 174 (100% O), 187 (98% O), 192 (92% O), 206 (97% O), 219 (96% O), 228 (98% O), 234 (98% O), 242 (99% O), 250 (70% O), 257 (73% O), 265 (83% O), 268 (83% O), 319 (82% O), 319 (84% O), 319 (82% O), 320 (86% O), 338 (94% O), 341 (94% O), 346 (94% O), 347 (93% O), 419 (81% O), 446 (90% O), 446 (90% O), 460 (84% O), 538 (97% O), 538 (97% O), 632 (98% O), 632 (98% O), 738 (92% O), 741 (91% O), 741 (91% O), 744 (92% O), 994 (87% O), 1034 (85% O), 1037 (85% O), 1037 (85% O). In a polar crystal these are the transverse frequencies.", "The lowest frequency is too near zero to tell whether the crystal would distort, since for such a vibration a real one under 20 cm⁻¹ can't be told from an imaginary one.", "Each element's frequency in cm⁻¹, if one of its atoms moved in every primitive cell, all in step, with the other atoms held, as a root mean square over sites and directions: Mo 310 and O 500. That leaves out the forces between an atom and its own copies, the nearest 3.7 Å away, so an atom that moved alone could be far faster. The root mean square of all the frequencies at Γ, with the three acoustic ones as zero, is 460 cm⁻¹."], "on_the_method": {"caveats": ["The lowest frequency is too near zero to tell whether the crystal would distort, since for such a vibration a real one under 20 cm⁻¹ can't be told from an imaginary one."]}}, "run_times": {"this_calculation": ["Our DFT code, PBEsol DFPT Γ-point phonons with their ground state (16 atoms, 64 k-points): 40 s on 16 vCPUs (AMD EPYC)."]}}